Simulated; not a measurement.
{"series": "Ions by the loss of I from ScIₙ, in the gas", "what_changes": "the number of I ligands, n", "about": "These values are gathered from the members' own records, and the series may have further members that aren't given here. A pair of members is compared in the methods that have both. The methods disagree on it if two put it in opposite orders, each by more than any stated margin, and it's otherwise too close to tell if one is within that margin. Signs are counted likewise. A percentage is null where the mean size is within the margin. Agreement between methods doesn't show that they're right.", "quantities": [{"quantity": "the threshold at 0 K of dissociative attachment, with the electron on what is lost, in eV", "methods_and_checks": ["A threshold is the least energy that an electron has to bring for the parts at rest, with no barrier or resonance calculated, and a negative one means that the step gives out energy. Single points in PySCF, in a triple-zeta basis with diffuse functions (quadruple zeta for CCSD(T)), on ωB97X-D3(BJ) structures, with a shared spin–orbit shift and, unless the value is vertical, zero-point energy. A member may never have been made. Each ion has the lowest form that any start reached. Other isomers weren't searched for, and may lie lower. Thresholds of attachment aren't checked against measurements."], "members": [{"member": "e⁻ + ScI → Sc + I⁻", "note": "The methods disagree on the spin of ScI: the singlet is lower in ωB97M-V, by up to 0.03 eV. The relaxed ScI is taken as the triplet in every method.", "ωB97M-V": -0.04, "PBE0-D3(BJ)": 0.34, "r²SCAN-D4": 0.55, "B2GP-PLYP-D3(BJ)": 0.15, "CCSD(T)": -0.08}, {"member": "e⁻ + ScI2 → ScI + I⁻", "note": "The methods disagree on the spin of ScI: the singlet is lower in ωB97M-V, by up to 0.03 eV. The relaxed ScI is taken as the triplet in every method.", "ωB97M-V": 0.73, "PBE0-D3(BJ)": 0.65, "r²SCAN-D4": 0.52, "B2GP-PLYP-D3(BJ)": 0.81, "CCSD(T)": 0.7}], "agreement": {"margin": 0.05, "all methods": {"on_each_member's_sign": {"agree": 1, "disagree": 1}, "on_each_pair's_order": {"agree": 0, "disagree": 0, "too_close_to_tell": 1}}, "PBE0-D3(BJ) against ωB97M-V": {"on_each_member's_sign": {"agree": 1, "disagree": 0, "too_close_to_tell": 1}, "on_each_pair's_order": {"agree": 1, "disagree": 0}, "mean_difference": 0.15, "mean_absolute_difference_as_percent_of_the_mean_size": 59.7, "mean_absolute_difference_in_changes_between_members_as_percent_of_their_mean_size": 59.7}, "r²SCAN-D4 against ωB97M-V": {"on_each_member's_sign": {"agree": 1, "disagree": 0, "too_close_to_tell": 1}, "on_each_pair's_order": {"agree": 0, "disagree": 0, "too_close_to_tell": 1}, "mean_difference": 0.19, "mean_absolute_difference_as_percent_of_the_mean_size": 103.9, "mean_absolute_difference_in_changes_between_members_as_percent_of_their_mean_size": 103.9}, "B2GP-PLYP-D3(BJ) against ωB97M-V": {"on_each_member's_sign": {"agree": 1, "disagree": 0, "too_close_to_tell": 1}, "on_each_pair's_order": {"agree": 1, "disagree": 0}, "mean_difference": 0.135, "mean_absolute_difference_as_percent_of_the_mean_size": 35.1, "mean_absolute_difference_in_changes_between_members_as_percent_of_their_mean_size": 14.3}, "CCSD(T) against ωB97M-V": {"on_each_member's_sign": {"agree": 1, "disagree": 0, "too_close_to_tell": 1}, "on_each_pair's_order": {"agree": 1, "disagree": 0}, "mean_difference": -0.035, "mean_absolute_difference_as_percent_of_the_mean_size": 9.1, "mean_absolute_difference_in_changes_between_members_as_percent_of_their_mean_size": 1.3}}}, {"quantity": "the threshold at 0 K of dissociative ionisation, in eV", "methods_and_checks": ["A threshold is the least energy that an electron has to bring for the parts at rest, with no barrier or resonance calculated, and a negative one means that the step gives out energy. Single points in PySCF, in a triple-zeta basis with diffuse functions (quadruple zeta for CCSD(T)), on ωB97X-D3(BJ) structures, with a shared spin–orbit shift and, unless the value is vertical, zero-point energy. A member may never have been made. Each ion has the lowest form that any start reached. Other isomers weren't searched for, and may lie lower. The check that follows covers only the members that are marked as within it. On 16 measured thresholds of dissociative ionisation (of halomethanes, three hydrides and three carbonyls), ωB97M-V is off by a mean of 0.25 eV (2.1%), which passes the limit of 3% that was set beforehand, as do its trends."], "members": [{"member": "e⁻ + ScI → Sc⁺ + I + 2 e⁻", "note": "The methods disagree on the spin of ScI: the singlet is lower in ωB97M-V, by up to 0.03 eV. The relaxed ScI is taken as the triplet in every method. The spin–orbit shift, which is only rough for a transition metal's ions, is 0.29 eV for this value. Its own record has more doubts.", "ωB97M-V": 9.35, "PBE0-D3(BJ)": 9.65, "r²SCAN-D4": 9.68, "B2GP-PLYP-D3(BJ)": 9.53, "CCSD(T)": 9.41}, {"member": "e⁻ + ScI2 → ScI⁺ + I + 2 e⁻", "note": "In r²SCAN-D4, ScI⁺ slid away from the electronic state that it started in.", "ωB97M-V": 10.0, "PBE0-D3(BJ)": 10.06, "r²SCAN-D4": 9.98, "B2GP-PLYP-D3(BJ)": 10.13, "CCSD(T)": 10.09}], "agreement": {"margin": 0.05, "all methods": {"on_each_member's_sign": {"agree": 2, "disagree": 0}, "on_each_pair's_order": {"agree": 1, "disagree": 0}}, "PBE0-D3(BJ) against ωB97M-V": {"on_each_member's_sign": {"agree": 2, "disagree": 0}, "on_each_pair's_order": {"agree": 1, "disagree": 0}, "mean_difference": 0.18, "mean_absolute_difference_as_percent_of_the_mean_size": 1.9, "mean_absolute_difference_in_changes_between_members_as_percent_of_their_mean_size": 36.9}, "r²SCAN-D4 against ωB97M-V": {"on_each_member's_sign": {"agree": 2, "disagree": 0}, "on_each_pair's_order": {"agree": 1, "disagree": 0}, "mean_difference": 0.155, "mean_absolute_difference_as_percent_of_the_mean_size": 1.8, "mean_absolute_difference_in_changes_between_members_as_percent_of_their_mean_size": 53.8}, "B2GP-PLYP-D3(BJ) against ωB97M-V": {"on_each_member's_sign": {"agree": 2, "disagree": 0}, "on_each_pair's_order": {"agree": 1, "disagree": 0}, "mean_difference": 0.155, "mean_absolute_difference_as_percent_of_the_mean_size": 1.6, "mean_absolute_difference_in_changes_between_members_as_percent_of_their_mean_size": 7.7}, "CCSD(T) against ωB97M-V": {"on_each_member's_sign": {"agree": 2, "disagree": 0}, "on_each_pair's_order": {"agree": 1, "disagree": 0}, "mean_difference": 0.075, "mean_absolute_difference_as_percent_of_the_mean_size": 0.8, "mean_absolute_difference_in_changes_between_members_as_percent_of_their_mean_size": 4.6}}}]}